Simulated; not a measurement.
{"formula": "Sr2TaMoO6", "space_group": "Fm-3m", "property": "effective masses", "method": {"name": "r²SCAN+U without spin–orbit coupling or phonons, as the bare bands' conductivity masses, averaged over each edge's carriers at 300 K", "program": "The DFT code and BoltzTraP2 26.3.1", "known_error": "We have no test on magnets, whose masses depend strongly on the functional and the U."}, "notes": ["The distance to the next band is the least at one k-point, among the states within 0.1 eV of the edge.", "The masses are averaged over magnetic domains.", "Spin–orbit coupling on its heavy atoms can change the masses markedly.", "The moments are held in their order, which a real crystal may have lost at 300 K. Another order, even of nearly the same energy, can halve or double a heavy mass.", "These masses can depend strongly on the U, and with the same U two codes differed by a quarter in one of our tests. Real carriers in such a crystal may hop as small polarons, which are left out.", "The remaining notes are on the crystal's structure and ground state.", "The gap in r²SCAN+U may be too narrow, but a U on Mo or W can also open a gap in a crystal that is really a metal.", "r²SCAN+U can choose the wrong magnetic order, or give one to a crystal that really has none."], "structure": {"cell": {"a": 8.101}, "sites": [["Sr", "8c", 0.25, 0.25, 0.25], ["Ta", "4a", 0, 0, 0], ["Mo", "4b", 0.5, 0.5, 0.5], ["O", "24e", 0.2433, 0, 0]], "relaxed_in": "r²SCAN+U (U = 2.7 eV on Mo)", "starting_structure": "a calculated one from the Alexandria database"}, "values": {"electron_mass_mₑ": 0.62, "electron_density_of_states_mass_mₑ": 1.4, "effective_density_of_conduction_states_at_300_K_per_cm3": 4.3e+19, "distance_to_the_next_conduction_band_of_its_spin_eV": 0.81, "hole_mass_mₑ": 1.6, "hole_density_of_states_mass_mₑ": 3.1, "effective_density_of_valence_states_at_300_K_per_cm3": 1.3e+20, "distance_to_the_next_valence_band_of_its_spin_eV": 0.46}, "ground_state": {"method": "r²SCAN+U", "program": "dft", "energy_above_hull_meV_per_atom": 22, "magnetic_order": "antiferromagnetic"}, "notes_on_the_results": {"notes": ["The magnetic cell is twice as large as the crystal's primitive cell. That folds the bands, so the next band can be the same one, brought from another wavevector.", "The remaining notes are on the crystal's structure and ground state.", "The crystal lies 22 meV per atom above another structure of this formula, one from Alexandria in space group P2_1/c."]}, "run_times": {"this_property": ["r²SCAN+U single point with band energies, 6 runs (20 atoms, 150 k-points, spin-polarised): from 11 s (bands at 1 k-point) to 44 s (bands at 320 k-points) on 16 vCPUs (AMD EPYC), summing to 2.9 min.", "BoltzTraP2, band interpolation and Boltzmann transport (20 atoms, 4 bands, 413 irreducible k-points): 3 s on 4 vCPUs (AMD EPYC).", "Together these used 46 vCPU-minutes."]}}